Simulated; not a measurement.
{"formula": "BaCaBi", "space_group": "P4/nmm", "property": "Bader charges", "method": {"name": "r²SCAN+rVV10, with Bader's analysis of the density", "program": "our DFT code", "known_error": "In our tests on over 100 crystals, our DFT code's and VASP's mean charges of an element differed by 0.01 e in the median, and by about 0.3 e at most, in perchlorates, where our DFT code's match a calculation with all the electrons."}, "notes": ["A Bader charge is not an oxidation state: in a salt it's usually smaller, and in an alloy it also counts how the atoms share the space.", "Our own script averages the atoms' charges, and gives any maximum of the density on a bond between two like atoms of a non-metal or metalloid to those atoms.", "Electrons between the atoms, as in an electride, count as an atom's unless the density has a maximum there.", "The values leave out spin–orbit coupling."], "caution": "The crystal's structure or ground state is in some doubt; see the notes after the results.", "values": {"mean_charges_e": {"Ba": 1.08, "Ca": 1.21, "Bi": -2.29}, "mean_basin_volumes_Å3": {"Ba": 35.0, "Ca": 18.1, "Bi": 63.0}}, "structure": {"origin_choice": 2, "cell": {"a": 5.005, "c": 9.263}, "sites": [["Ba", "2c", 0.25, 0.25, 0.3528], ["Ca", "2a", 0.75, 0.25, 0], ["Bi", "2c", 0.25, 0.25, 0.7563]], "relaxed_in": "r²SCAN+rVV10", "starting_structure": "a calculated one from the Alexandria database"}, "ground_state": {"method": "r²SCAN+rVV10", "program": "our DFT code", "energy_above_hull_meV_per_atom": 70, "magnetic_order": "ferromagnetic", "kind_of_order_is_decided_in_this_method": false}, "notes_on_the_results": {"notes": ["The remaining notes are on the crystal's structure and ground state.", "The crystal lies 70 meV per atom above another structure of this formula, one from OQMD in space group I4/mmm.", "The magnetic order is undecided, since the lowest states are too close to rank with confidence. DFT often gives a metal weak moments that the real one lacks, so this one's may not be real."]}, "run_times": {"this_property": ["Our DFT code, r²SCAN+rVV10 single point with Bader charges (6 atoms, 392 k-points, spin-polarised): 69 s on 4 vCPUs (Intel Xeon)."]}}